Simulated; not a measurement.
{"formula": "Rb2PaOCl5", "space_group": "I4mm", "property": "spin–orbit splittings at the band edges", "method": {"name": "r²SCAN with spin–orbit coupling", "program": "dft", "known_error": "In our tests on 11 semiconductors with no atom heavier than tellurium, r²SCAN's split-off energies were typically 5% under the measured ones (in Carrier and Wei, arXiv:cond-mat/0403409), while its gaps are usually too narrow, and its spin splittings have had only one test against measurement (Sakano et al., arXiv:1205.3005)."}, "notes": ["The bands, and so the gap, were made self-consistent with spin–orbit coupling, with no atom moved.", "Coordinates of k are in the reciprocal axes of the conventional cell.", "The remaining notes are on the crystal's structure and ground state.", "Few compounds of Pa have been made, so a missing competing phase is likelier than usual.", "Where empty 5f levels set the gap, that in r²SCAN+rVV10 can be far narrower than a hybrid functional's, and we haven't tested it against measurement.", "With spin–orbit coupling a gap in r²SCAN+rVV10 is usually too narrow, so it needn't be nearer the real one than the gap without."], "structure": {"cell": {"a": 7.341, "c": 9.705}, "sites": [["Rb", "4b", 0, 0.5, 0], ["Pa", "2a", 0, 0, 0.2362], ["O", "2a", 0, 0, 0.0467], ["Cl", "2a", 0, 0, 0.5042], ["Cl", "8c", 0.2554, 0.2554, 0.2538]], "relaxed_in": "r²SCAN+rVV10", "starting_structure": "a calculated one from the Alexandria database"}, "values": {"r²SCAN_gap_without_the_coupling_eV": 3.61, "r²SCAN_gap_with_the_coupling_eV": 3.34, "valence_top_at": "near k = (0.75, 0.25, 0)", "conduction_bottom_at": "near k = (0.17, 0.17, 0)", "valence_spin_splitting_meV": 85, "conduction_spin_splitting_meV": 9}, "ground_state": {"method": "r²SCAN+rVV10", "program": "dft", "energy_above_hull_meV_per_atom": 47, "magnetic_order": "none"}, "notes_on_the_results": {"notes": ["Without the coupling, neither edge is a threefold level that lies clear of the other bands, so no split-off energy is given.", "Spins at the valence edge: the band's two branches lie 85 meV apart. The edge is a valley away from the k-points at which time reversal makes them meet, so it has no linear coefficient. Of such points the band comes nearest to the edge at the zone-boundary point k = (0, 0, 1), 35 meV lower, near which its branches part by 2αk, with α of 0.19 eV Å across [0 0 1] and next to nothing along it.", "Spins at the conduction edge: the band's two branches lie 8.7 meV apart. The edge is a valley away from the k-points at which time reversal makes them meet, so it has no linear coefficient."]}, "run_times": {"this_property": ["r²SCAN single point, 2 runs (9 atoms): 7 s (45 k-points) and 9 s (144 k-points) on 4 vCPUs (AMD EPYC).", "r²SCAN single point with band energies, 2 runs (9 atoms, 45 k-points): 17 s (bands at 11 k-points) and 24 s (bands at 38 k-points) on 4 vCPUs (Intel Xeon).", "r²SCAN+SOC single point with band energies (9 atoms, 45 k-points, with a search for the band edges over many further k-points): 31 s on 16 vCPUs (Intel Xeon).", "Together these used 12 vCPU-minutes."]}}